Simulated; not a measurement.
{"formula": "KCa(CO3)F", "space_group": "P-6m2", "property": "orbital make-up of the electronic states", "method": {"name": "r²SCAN, with Löwdin's projections of the states", "program": "our DFT code", "known_error": "In our tests on 61 crystals, our DFT code and VASP agreed within 0.05 eV on a centre and 1 point on a share nine times in ten, but another choice of orbitals often changes a share by 10 to 60% of itself, and typically moves a centre by 0.1 eV, or by 0.3 for an early metal's d and 0.7 for a metal's p."}, "notes": ["Our DFT code projects the states on free atoms' orbitals, made orthogonal by Löwdin's method, and our own script averages over energy, so counts and shares are approximate.", "A shell's centre is the mean energy of the middle 80% of its filled states, over all its element's atoms, and its marks are the means around their 10% and 90% points. Its count includes its share of the bonds, so a formally empty shell has one too.", "What a shell has below the lowest energy that is counted, as in the 2s bands of N, O and F, is left out, so its count can be short.", "Energies are from the valence-band top, and states are counted down to −12 eV, or −17 for K 3p. A shell may have gaps between its marks, so its centre is a mean and needn't be a level. Weight in a distant band can pull a mark far out, and the centre too.", "The shares of the highest filled and the lowest empty state are means over any states that are degenerate with them. Those within 0.3 eV can differ, since a flatter band nearby can outweigh that state.", "The empty d shell of Ca is projected on for the shares, and not for the counts.", "The d shell of Ca is wide enough to take in part of the neighbours' states, so its weight in the filled states can be too high.", "The remaining notes are on the crystal's structure and ground state.", "The gap in r²SCAN is typically 20 to 30% too narrow, by our tests."], "caution": "Some of these results are doubtful; see the notes after them.", "values": {"filled_shells": {"K 3p": {"electrons_per_atom": 6.0, "centre_eV": -11.69, "lower_mark_eV": -11.7, "upper_mark_eV": -11.6}, "C 2p": {"electrons_per_atom": 1.4, "centre_eV": -5.77, "lower_mark_eV": -6.1, "upper_mark_eV": -5.6}, "O 2p": {"electrons_per_atom": 4.9, "centre_eV": -2.97, "lower_mark_eV": -6.7, "upper_mark_eV": -0.9}, "F 2p": {"electrons_per_atom": 5.8, "centre_eV": -3.24, "lower_mark_eV": -3.8, "upper_mark_eV": -3.1}}, "shares_within_0.3_eV_of_the_valence_band_top_percent": {"O 2p": 97, "Ca 3d": 2, "the rest": 1}, "shares_within_0.3_eV_of_the_conduction_band_bottom_percent": {"Ca 3d": 2, "O 2p": 1, "the rest": 98}, "shares_of_the_highest_filled_state_percent": {"O 2p": 99, "the rest": 1}, "shares_of_the_lowest_empty_state_percent": {"Ca 3d": 1, "the rest": 99}}, "structure": {"cell": {"a": 5.079, "c": 4.457}, "sites": [["K", "1a", 0, 0, 0], ["Ca", "1d", "1/3", "2/3", 0.5], ["C", "1f", "2/3", "1/3", 0.5], ["O", "3k", 0.8127, 0.1873, 0.5], ["F", "1c", "1/3", "2/3", 0]], "relaxed_in": "r²SCAN", "starting_structure": "a measured one from the Crystallography Open Database"}, "ground_state": {"method": "r²SCAN", "program": "our DFT code", "energy_above_hull_meV_per_atom": 0, "magnetic_order": "none"}, "notes_on_the_results": {"notes": ["The highest energy at which K 3p holds most of the states is −11.59 eV, and the next band begins 3.30 eV above that.", "The rest of the states lies in shells that aren't named, such as most elements' outer s, or in no orbital, as between the atoms. At the conduction-band bottom it is so large that the named shells are a poor description. Most metals' empty p shells aren't projected on, so their neighbours' counts and shares take in part of that weight."]}, "run_times": {"this_property": ["Our DFT code, r²SCAN single point with density of states, 2 runs (7 atoms, 6×6×6 k-mesh, 13×13×13 k-mesh for the density of states): 18 to 19 s each on 4 vCPUs (AMD EPYC).", "Of these, the runs added for the analysis of the shells (methods run: r²SCAN) used 72 vCPU-seconds.", "Of these, the runs added for the analysis of the band edges (methods run: r²SCAN) used 76 vCPU-seconds.", "A calculation may also rest on runs that weren't added for it."]}}